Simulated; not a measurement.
{"series": "About 3 foreign atoms per nm² between two crystals of Rh(111)", "what_changes": "their element", "about": "These values are gathered from the members' own records, and the series may have further members that aren't given here. A pair of members is compared in the methods that have both. The methods disagree on it if two put it in opposite orders, each by more than any stated margin, and it's otherwise too close to tell if one is within that margin. Signs are counted likewise. A percentage is null where the mean size is within the margin. Agreement between methods doesn't show that they're right.", "quantities": [{"quantity": "the specific resistance at 300 K, in fΩ m²", "methods_and_checks": ["Landauer transmission at zero bias between perfect leads, by plane-wave DFT, with every method on one structure. The value is 1/G − (1/G₁ + 1/G₂)/2, where G₁ and G₂ are the ballistic conductances of the two leads alone. A join with foreign atoms is in the lowest form that was found with the conductors' faces free to rearrange, and not as a process would leave it. Leads of one conductor are aligned or twinned, so their clean join has no ordinary grain boundary and little or no resistance, whereas two conductors' has its own. Its values can differ twofold between nearly tied forms, or between repeats. This method missed its lab check. On sharp joins of 27 pairs of elemental metals, the main method differed from the resistances measured in cold, mostly sputtered multilayers by a factor of 1.8 on average, with 16 too high, and several off by over threefold. A magnet counted by a quarter of the sum of its two spins' resistances. Without the 4 pairs that mix most in those samples the mean factor was 1.6. Where two pairs' measurements differ by over 75%, it ordered them rightly 83% of the time. Through a layer of h-BN it was many orders of magnitude under the one measurement, whose transferred sheet may not have been in clean contact. We found no usable measurement for a conducting liner, a residue or a compound's join."], "members": [{"member": "B", "note": "It has 3.6 per nm². From the bottom up, the repeat's layers of atoms around the B are 9 Rh / 9 Rh / 2 B / 9 Rh / 9 Rh, with 2.2, 1.2, 1.2 and 2.2 Å between their mean heights. The plane there that the fewest bonds between the leads' atoms cross has 76% as many as in the lower crystal, counting a bond as fading from 2.77 to 3.09 Å. Other forms, in r²SCAN: 0.124 (0.04 J/m² higher) and 0.16 (0.13 J/m² higher).", "r²SCAN": 0.129, "PBEsol": 0.127, "LAK": 0.132}, {"member": "C", "note": "It has 3.6 per nm². From the bottom up, the repeat's layers of atoms around the C are 9 Rh / 9 Rh / 1 C / 9 Rh / 1 C / 9 Rh / 9 Rh, with 2.2, 1.2, 1.1, 1.1, 1.2 and 2.2 Å between their mean heights. The plane there that the fewest bonds between the leads' atoms cross has 93% as many as in the lower crystal, counting a bond as fading from 2.77 to 3.09 Å. Other forms, in r²SCAN: 0.148 (0.06 J/m² higher) and 0.175 (0.12 J/m² higher).", "r²SCAN": 0.124, "PBEsol": 0.123, "LAK": 0.127}, {"member": "Cl", "note": "It has 3.6 per nm². From the bottom up, the repeat's layers of atoms around the Cl are 9 Rh / 9 Rh / 7 Rh + 2 Cl (over 0.6 Å) / 9 Rh / 9 Rh, with 2.2, 2.3, 2.3 and 2.2 Å between their mean heights. The plane there that the fewest bonds between the leads' atoms cross has 76% as many as in the lower crystal, counting a bond as fading from 2.77 to 3.09 Å. Other forms, in r²SCAN: 0.237 (0.01 J/m² higher) and 0.283 (0.06 J/m² higher).", "r²SCAN": 0.247, "PBEsol": 0.247, "LAK": 0.245}, {"member": "F", "note": "It has 3.6 per nm². From the bottom up, the repeat's layers of atoms around the F are 9 Rh / 9 Rh / 8 Rh + 2 F (over 0.8 Å) / 9 Rh / 9 Rh, with 2.2, 2.3, 2.3 and 2.2 Å between their mean heights. The plane there that the fewest bonds between the leads' atoms cross has 84% as many as in the lower crystal, counting a bond as fading from 2.77 to 3.09 Å. r²SCAN's resistance is with spin, and with moments of up to 0.3 μB at or near the join. Without spin the same structure has 0.171 fΩ m² (within 1%). PBEsol and LDA lost those moments, which may be an artefact of r²SCAN, so the value without spin is the one to compare across methods. In PBEsol and LDA: some or all of the moments that the run started with faded. The largest moment between the leads is 0.3 μB in r²SCAN, 0.0 μB in PBEsol and 0.0 μB in LDA. Other forms, in r²SCAN: 0.276 (0.08 J/m² higher, and with no moments) and 0.23 (0.09 J/m² higher).", "r²SCAN": 0.17, "PBEsol": 0.167, "LDA": 0.166}, {"member": "H", "note": "It has 3.6 per nm². From the bottom up, the repeat's layers of atoms around the H are 9 Rh / 9 Rh / 2 H / 9 Rh / 9 Rh, with 2.2, 1.1, 1.1 and 2.2 Å between their mean heights. The plane there that the fewest bonds between the leads' atoms cross has 100% as many as in the lower crystal, counting a bond as fading from 2.77 to 3.09 Å. Other forms, in r²SCAN: 0.0216 (0.01 J/m² higher) and 0.0205 (0.01 J/m² higher).", "r²SCAN": 0.0239, "PBEsol": 0.0232, "LAK": 0.0238}, {"member": "N", "note": "It has 3.6 per nm². From the bottom up, the repeat's layers of atoms around the N are 9 Rh / 9 Rh / 2 N / 9 Rh / 9 Rh, with 2.2, 1.2, 1.2 and 2.2 Å between their mean heights. The plane there that the fewest bonds between the leads' atoms cross has 80% as many as in the lower crystal, counting a bond as fading from 2.77 to 3.09 Å. Other forms, in r²SCAN: 0.211 (0.01 J/m² higher) and 0.291 (0.03 J/m² higher)."}, {"member": "O", "note": "It has 3.6 per nm². From the bottom up, the repeat's layers of atoms around the O are 9 Rh / 9 Rh / 8 Rh + 2 O (over 0.8 Å) / 9 Rh / 9 Rh, with 2.2, 2.2, 2.2 and 2.2 Å between their mean heights. The plane there that the fewest bonds between the leads' atoms cross has 85% as many as in the lower crystal, counting a bond as fading from 2.77 to 3.09 Å. r²SCAN's resistance is with spin, and with moments of up to 0.3 μB at or near the join. Without spin the same structure has 0.184 fΩ m² (within 1%). PBEsol and LDA lost those moments, which may be an artefact of r²SCAN, so the value without spin is the one to compare across methods. In PBEsol and LDA: some or all of the moments that the run started with faded. The largest moment between the leads is 0.3 μB in r²SCAN, 0.0 μB in PBEsol and 0.0 μB in LDA. Other forms, in r²SCAN: 0.166 (0.06 J/m² higher) and 0.166 (0.06 J/m² higher).", "r²SCAN": 0.183, "PBEsol": 0.18, "LDA": 0.179}, {"member": "S", "note": "It has 3.6 per nm². From the bottom up, the repeat's layers of atoms around the S are 9 Rh / 7 Rh + 2 S / 9 Rh, with 2.2 and 2.2 Å between their mean heights. The plane there that the fewest bonds between the leads' atoms cross has 70% as many as in the lower crystal, counting a bond as fading from 2.77 to 3.09 Å. Other forms, in r²SCAN: 0.362 (0.00 J/m² higher) and 0.253 (0.01 J/m² higher).", "r²SCAN": 0.294, "PBEsol": 0.298, "LAK": 0.289}, {"member": "Si", "note": "It has 3.6 per nm². From the bottom up, the repeat's layers of atoms around the Si are 9 Rh / 7 Rh + 2 Si / 9 Rh, with 2.2 and 2.2 Å between their mean heights. The plane there that the fewest bonds between the leads' atoms cross has 77% as many as in the lower crystal, counting a bond as fading from 2.77 to 3.09 Å. Other forms, in r²SCAN: 0.314 (0.07 J/m² higher) and 0.317 (0.07 J/m² higher).", "r²SCAN": 0.239, "PBEsol": 0.238, "LAK": 0.239}]}, {"quantity": "the least work of separation that was found, with the foreign atoms free to take either face, in J/m²", "methods_and_checks": ["Plane-wave DFT, at 0 K, with the other methods as single points. A join with foreign atoms is in the lowest form that was found with the conductors' faces free to rearrange, and not as a process would leave it. Leads of one conductor are aligned or twinned, so their clean join has no ordinary grain boundary and little or no resistance, whereas two conductors' has its own. Its values can differ twofold between nearly tied forms, or between repeats. The work of separation is the least that was found for a cut at the join, with the foreign atoms free to take any place on either face, so a fast crack may need more. The leads' atoms only relax after each such move, though that can rebuild a face. None comes from or goes to the bulk on parting, so the faces keep any vacancies of the join. Works of adhesion missed our lab check, on 12 similar pairs, nearly all with Cu. Clean cells at 0 K differed from the measurements, most of which were made hot, by 99% of their size on average (10 too high)."], "members": [{"member": "B", "note": "It has 3.6 per nm². From the bottom up, the repeat's layers of atoms around the B are 9 Rh / 9 Rh / 2 B / 9 Rh / 9 Rh, with 2.2, 1.2, 1.2 and 2.2 Å between their mean heights. The plane there that the fewest bonds between the leads' atoms cross has 76% as many as in the lower crystal, counting a bond as fading from 2.77 to 3.09 Å.", "r²SCAN": 4.34, "PBEsol": 4.74, "RPBE": 3.52}, {"member": "C", "note": "It has 3.6 per nm². From the bottom up, the repeat's layers of atoms around the C are 9 Rh / 9 Rh / 1 C / 9 Rh / 1 C / 9 Rh / 9 Rh, with 2.2, 1.2, 1.1, 1.1, 1.2 and 2.2 Å between their mean heights. The plane there that the fewest bonds between the leads' atoms cross has 93% as many as in the lower crystal, counting a bond as fading from 2.77 to 3.09 Å.", "r²SCAN": 4.09, "PBEsol": 4.55, "RPBE": 3.31}, {"member": "Cl", "note": "It has 3.6 per nm². From the bottom up, the repeat's layers of atoms around the Cl are 9 Rh / 9 Rh / 7 Rh + 2 Cl (over 0.6 Å) / 9 Rh / 9 Rh, with 2.2, 2.3, 2.3 and 2.2 Å between their mean heights. The plane there that the fewest bonds between the leads' atoms cross has 76% as many as in the lower crystal, counting a bond as fading from 2.77 to 3.09 Å.", "r²SCAN": 2.51, "PBEsol": 2.99, "RPBE": 1.78}, {"member": "F", "note": "It has 3.6 per nm². From the bottom up, the repeat's layers of atoms around the F are 9 Rh / 9 Rh / 8 Rh + 2 F (over 0.8 Å) / 9 Rh / 9 Rh, with 2.2, 2.3, 2.3 and 2.2 Å between their mean heights. The plane there that the fewest bonds between the leads' atoms cross has 84% as many as in the lower crystal, counting a bond as fading from 2.77 to 3.09 Å.", "r²SCAN": 2.95, "PBEsol": 3.23, "RPBE": 2.1}, {"member": "H", "note": "It has 3.6 per nm². From the bottom up, the repeat's layers of atoms around the H are 9 Rh / 9 Rh / 2 H / 9 Rh / 9 Rh, with 2.2, 1.1, 1.1 and 2.2 Å between their mean heights. The plane there that the fewest bonds between the leads' atoms cross has 100% as many as in the lower crystal, counting a bond as fading from 2.77 to 3.09 Å.", "r²SCAN": 3.99, "PBEsol": 4.43, "RPBE": 3.22}, {"member": "N", "note": "It has 3.6 per nm². From the bottom up, the repeat's layers of atoms around the N are 9 Rh / 9 Rh / 2 N / 9 Rh / 9 Rh, with 2.2, 1.2, 1.2 and 2.2 Å between their mean heights. The plane there that the fewest bonds between the leads' atoms cross has 80% as many as in the lower crystal, counting a bond as fading from 2.77 to 3.09 Å.", "r²SCAN": 3.25, "PBEsol": 3.62, "RPBE": 2.44}, {"member": "O", "note": "It has 3.6 per nm². From the bottom up, the repeat's layers of atoms around the O are 9 Rh / 9 Rh / 8 Rh + 2 O (over 0.8 Å) / 9 Rh / 9 Rh, with 2.2, 2.2, 2.2 and 2.2 Å between their mean heights. The plane there that the fewest bonds between the leads' atoms cross has 85% as many as in the lower crystal, counting a bond as fading from 2.77 to 3.09 Å.", "r²SCAN": 3.31, "PBEsol": 3.58, "RPBE": 2.45}, {"member": "S", "note": "It has 3.6 per nm². From the bottom up, the repeat's layers of atoms around the S are 9 Rh / 7 Rh + 2 S / 9 Rh, with 2.2 and 2.2 Å between their mean heights. The plane there that the fewest bonds between the leads' atoms cross has 70% as many as in the lower crystal, counting a bond as fading from 2.77 to 3.09 Å. On parting, 1 Rh of the leads moved by over 1 Å (up to 1.3), and the work includes whatever that rebuilding gains.", "r²SCAN": 3.34, "PBEsol": 3.72, "RPBE": 2.49}, {"member": "Si", "note": "It has 3.6 per nm². From the bottom up, the repeat's layers of atoms around the Si are 9 Rh / 7 Rh + 2 Si / 9 Rh, with 2.2 and 2.2 Å between their mean heights. The plane there that the fewest bonds between the leads' atoms cross has 77% as many as in the lower crystal, counting a bond as fading from 2.77 to 3.09 Å.", "r²SCAN": 4.18, "PBEsol": 4.55, "RPBE": 3.36}], "agreement": {"margin": 0.05, "all methods": {"on_each_member's_sign": {"agree": 9, "disagree": 0}, "on_each_pair's_order": {"agree": 32, "disagree": 0, "too_close_to_tell": 4}}, "PBEsol against r²SCAN": {"on_each_member's_sign": {"agree": 9, "disagree": 0}, "on_each_pair's_order": {"agree": 33, "disagree": 0, "too_close_to_tell": 3}, "mean_difference": 0.383, "mean_absolute_difference_as_percent_of_the_mean_size": 10.8, "mean_absolute_difference_in_changes_between_members_as_percent_of_their_mean_size": 11.6}, "RPBE against r²SCAN": {"on_each_member's_sign": {"agree": 9, "disagree": 0}, "on_each_pair's_order": {"agree": 32, "disagree": 0, "too_close_to_tell": 4}, "mean_difference": -0.81, "mean_absolute_difference_as_percent_of_the_mean_size": 22.8, "mean_absolute_difference_in_changes_between_members_as_percent_of_their_mean_size": 6.8}}}]}